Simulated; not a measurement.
{"compound": "Zn(C14H24N)(C5Me5)", "formula": "C24H39NZn", "g_per_mol": 407.0, "ligands_with_charges_guessed_from_their_bond_lengths": {"C14H24N": "Cc1c(C)c(C)[c-](CCCN(C)C)c1C, bound by 1 C and 1 N", "C5Me5": "Cc1c(C)c(C)[c-](C)c1C, bound by 1 C"}, "crystal": "The start is a measured structure (at 100 K, Chilleck et al., 2014, doi:10.1021/om401076g; COD 4082327). As it's used here, it's in P2_1/c and is made of molecules, with 4 C24H39NZn in a primitive cell.", "method": "Plane-wave PAW DFT in VASP 6.6.1, at 520 eV, without spin–orbit coupling. rev-vdW-DF2 relaxed the crystal, with its cell and in its starting symmetry unless a mode at Γ proved clearly unstable, and the free molecule. r²SCAN-D4, r²SCAN+rVV10 and, in all but the dearest crystals, PBE0-D4 are single points on those structures. The compound is taken to stay this crystal and to evaporate whole: melting, other crystal forms, the loss of a ligand and decomposition weren't calculated, so a value doesn't show that it can be sublimed. Each molecule is in a cube that keeps it over 9 Å from its images, with a dipole correction. The crystal's k-mesh is 2×1×1 for its energies, in a primitive cell of 8.4×16.4×16.2 Å, and repeats over at least 10.5 Å for its relaxation. PBE0's exact exchange is cut off at 7 Å in both phases. No larger or smaller molecule was tried in the vapour. Its vibrations weren't calculated, so it has no vapour pressure, and the crystal's stability is untested.", "known_errors": ["In a check against measurements, rev-vdW-DF2 met our marks for enthalpies and temperatures, but missed our mark for changes between like compounds. They're mostly halides, carbonyls, cyclopentadienyls and β-diketonates, with no amide or alkoxide. Some vibrations, single points and gases' shapes were redone after its first scores.", "On 69 measured crystals the enthalpy's mean error was 13% in rev-vdW-DF2, 13% in r²SCAN-D4, 19% in r²SCAN+rVV10 and 11% in PBE0-D4, with biases of +8%, +3%, +17% and +3%. Part of that is the measurements', as two of one compound differ by 13% on average, in the 39 that have several. In rev-vdW-DF2 the change between 92 like pairs was off by 14 kJ/mol (81% of its mean size), with the right sign in 40 of the 53 changes of 10 kJ/mol or more.", "On 29, the kelvins at which a measured pressure is reached were off by 8%, 12%, 8% and 12%, in that order of methods, and the pressures by a mean 1.0, 1.6, 1.0 and 1.7 powers of ten. For the 16 metal-organics, hypothetical packings included, log10 of the calculated pressure over the measured one averaged +1.2, +1.9, +0.1 and +2.4, and 9 M(acac)3's entropies of sublimation were 12 to 20% too high, which r²SCAN+rVV10's high enthalpies offset.", "Hypothetical packings were off by 24% in 25 enthalpies and 15% in 6 temperatures, in rev-vdW-DF2. The worst temperature, ZrBr4's, was off by -44%.", "A second DFT program, our DFT code, repeated 44 early crystals' static energies on the same structures. It differed by a mean 1.5% in r²SCAN+rVV10, but was always lower in rev-vdW-DF2: by 4 to 7% for compounds with carbon, and by up to 18% for halides.", "In small crystals, 680 eV (six tested) or finer grids (five) moved the static energies by 0.6% at most. Another 3 Å on the least vacuum and the mesh's least repeat (eleven) moved them by up to 0.3%, or 2% in SbI3. A larger cell for the vibrations moved six crystals' entropies by up to 1.6%, and their lowest optical modes by up to 7%, but in 39 whose first cell had forces of over 0.04 eV/Å it moved the entropy by up to 6%, and in 17 of those a low mode by 10 to 58%. ", "For a random 30 early molecules of over 35 atoms, a longer search of the gas's shapes, from another seed, gained at most 0.6 kJ/mol (0.3% of the static energy). "], "spin": {"net_unpaired_electrons": "0", "about": "No other spin of the crystal's own molecule was calculated."}, "sublimation": [{"change": "Zn(C14H24N)(C5Me5), crystal → Zn(C14H24N)(C5Me5), gas", "static_energy_kJ_per_mol": {"rev-vdW-DF2": 142.2, "r²SCAN-D4": 128.3, "r²SCAN+rVV10": 148.4, "PBE0-D4": 121.3, "range": "27.1 kJ/mol, 20% of their mean size"}, "enthalpy_at_298_K_kJ_per_mol_guessed_as_2RT_less": {"rev-vdW-DF2": 137.2, "r²SCAN-D4": 123.3, "r²SCAN+rVV10": 143.4, "PBE0-D4": 116.4, "range": "27.0 kJ/mol, 21% of their mean size"}}], "parts_of_the_first_static_energy_kJ_per_mol": {"parting_the_rigid_molecules_in_rev-vdW-DF2": 149.8, "their_relaxing_in_the_gas_in_rev-vdW-DF2": -7.6, "the_D4_term_of_r²SCAN-D4": 85.7, "the_D4_term_of_PBE0-D4": 133.9}, "in_rev-vdW-DF2": {"mean_bonds_Å": {"measured": {"Zn–C": 2.062, "Zn–N": 2.165}, "relaxed_crystal": {"Zn–C": 2.067, "Zn–N": 2.175}, "gas": {"Zn–C": 2.049, "Zn–N": 2.252}}, "crystal": {"density_g_per_cm3": 1.232, "short_contacts_between_molecules_Å": {"C···H": 2.63, "H···H": 2.21, "C···C": 3.4}, "space_group": "P2_1/c", "hall_symbol": "-P 2ybc", "cell_Å_and_degrees": [8.434, 16.371, 16.215, 90.0, 101.539, 90.0], "fractional_sites": "Zn 0.8000 0.1429 0.7263; N 0.6787 0.2055 0.8147; C 0.6470 0.3166 0.6069; C 0.5420 0.2497 0.5714; C 0.0915 0.0254 0.7140; C 0.9504 0.9808 0.6748; C 0.8029 0.2872 0.6320; C 0.6338 0.1794 0.5728; C 0.0612 0.0625 0.7874; C 0.8324 0.9886 0.7240; C 0.5889 0.4025 0.6135; C 0.3626 0.2585 0.5429; C 0.2438 0.0312 0.6800; C 0.9321 0.9340 0.5941; C 0.9545 0.3347 0.6636; C 0.5802 0.0980 0.5348; C 0.1793 0.1072 0.8536; C 0.6785 0.9405 0.7134; C 0.9431 0.1677 0.5765; C 0.8028 0.1990 0.6139; C 0.8969 0.0410 0.7960; C 0.8518 0.0301 0.8814; C 0.8196 0.1074 0.9289; C 0.7767 0.2787 0.8443; C 0.5138 0.2326 0.7750; C 0.6653 0.1521 0.8878; H 0.6855 0.4423 0.6475; H 0.4863 0.4054 0.6465; H 0.5442 0.4298 0.5506; H 0.3051 0.2013 0.5165; H 0.3030 0.2768 0.5951; H 0.3317 0.3063 0.4943; H 0.2325 0.0727 0.6253; H 0.3461 0.0534 0.7281; H 0.2798 0.9710 0.6589; H 0.8739 0.8740 0.5981; H 0.0503 0.9226 0.5774; H 0.8579 0.9664 0.5398; H 0.0275 0.3414 0.6142; H 0.0340 0.3041 0.7173; H 0.9299 0.3964 0.6847; H 0.6413 0.0472 0.5730; H 0.4488 0.0888 0.5280; H 0.6081 0.0909 0.4712; H 0.3034 0.1022 0.8423; H 0.1810 0.0817 0.9171; H 0.1536 0.1732 0.8572; H 0.6337 0.9225 0.6473; H 0.5802 0.9743 0.7337; H 0.6968 0.8834 0.7509; H 0.9465 0.2003 0.5171; H 0.9337 0.1019 0.5630; H 0.0605 0.1782 0.6190; H 0.9495 0.9948 0.9222; H 0.7429 0.9910 0.8742; H 0.8050 0.0902 0.9928; H 0.9248 0.1489 0.9384; H 0.7768 0.3198 0.7907; H 0.9023 0.2614 0.8713; H 0.7257 0.3106 0.8934; H 0.5220 0.2776 0.7259; H 0.4532 0.2604 0.8229; H 0.4418 0.1803 0.7460; H 0.6212 0.1906 0.9349; H 0.5706 0.1064 0.8644"}, "gas": {"Zn(C14H24N)(C5Me5)": {"search": "The learned potential OrbMol-v2 relaxed 32 shaken starts, with any groups turned, and no other isomer tried. DFT relaxed the shape that it has in the crystal's start, and the potential's lowest. The second ended lower, by 0.3 kJ/mol.", "ligand_atoms_at_bonding_distance": "Zn has 2 C and 1 N", "dipole_D": 4.11, "structure_Å": "Zn -0.260 -0.140 0.153; N -0.065 -0.533 2.362; C 2.323 2.142 0.644; C 1.234 2.845 1.300; C -0.381 -1.507 -2.676; C -1.714 -1.018 -2.461; C 1.825 1.464 -0.451; C 0.062 2.596 0.612; C 0.085 -2.091 -1.495; C -2.090 -1.295 -1.146; C 3.739 2.173 1.132; C 1.414 3.665 2.542; C 0.357 -1.347 -3.969; C -2.519 -0.297 -3.497; C 2.599 0.742 -1.512; C -1.291 3.198 0.845; C 1.355 -2.866 -1.300; C -3.442 -1.083 -0.528; C -0.261 2.012 -1.865; C 0.359 1.684 -0.510; C -0.966 -1.970 -0.481; C -1.187 -3.053 0.559; C -0.309 -3.011 1.817; C 1.382 -0.510 2.659; C -0.736 0.519 3.151; C -0.648 -1.847 2.744; H 4.165 3.191 1.082; H 4.391 1.516 0.537; H 3.823 1.858 2.189; H 0.468 4.109 2.885; H 1.826 3.069 3.378; H 2.124 4.495 2.379; H -0.194 -1.810 -4.807; H 0.497 -0.284 -4.240; H 1.356 -1.808 -3.937; H -1.962 0.548 -3.940; H -3.456 0.105 -3.083; H -2.794 -0.964 -4.334; H 3.554 0.346 -1.131; H 2.844 1.412 -2.358; H 2.028 -0.102 -1.928; H -2.101 2.462 0.705; H -1.394 3.614 1.859; H -1.494 4.024 0.137; H 1.146 -3.918 -1.025; H 2.001 -2.454 -0.504; H 1.958 -2.888 -2.219; H -3.383 -0.962 0.566; H -4.121 -1.936 -0.719; H -3.939 -0.185 -0.926; H 0.009 1.269 -2.628; H 0.102 3.000 -2.208; H -1.360 2.053 -1.822; H -1.051 -4.038 0.070; H -2.241 -3.030 0.888; H -0.464 -3.941 2.391; H 0.760 -2.999 1.547; H 1.785 0.474 2.392; H 1.905 -1.270 2.062; H 1.561 -0.716 3.734; H -1.801 0.559 2.880; H -0.275 1.488 2.929; H -0.652 0.304 4.236; H -0.329 -2.067 3.785; H -1.744 -1.719 2.766"}}}, "run_times": ["r²SCAN single point on a molecule, to choose its spin, in VASP (65 atoms): 120 s on 16 vCPUs (AMD EPYC).", "rev-vdW-DF2 relaxation of a crystal and its cell in VASP (260 atoms): 3,162 s on 32 vCPUs (AMD EPYC).", "single points on a crystal, up to r²SCAN+rVV10, in VASP (260 atoms): 816 s on 32 vCPUs (AMD EPYC).", "single points on a crystal, up to PBE0, in VASP (260 atoms): 5,135 s on 32 vCPUs (AMD EPYC).", "rev-vdW-DF2 single point on a molecule in its crystal's shape, in VASP (65 atoms): 239 s on 16 vCPUs (AMD EPYC).", "a search of a molecule's shapes, with the learned potential OrbMol-v2 (65 atoms): 240 s on 8 vCPUs (Intel Xeon).", "rev-vdW-DF2 relaxation of a molecule in VASP, 2 runs (65 atoms): 1,558 to 1,994 s each on 16 vCPUs (AMD EPYC, Intel Xeon).", "single points on a molecule, up to r²SCAN+rVV10, in VASP (65 atoms): 1,116 s on 16 vCPUs (Intel Xeon).", "single points on a molecule, up to PBE0, in VASP (65 atoms): 916 s on 16 vCPUs (AMD EPYC)."]}